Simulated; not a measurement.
{"formula": "Y2MgZrO6", "space_group": "P2_1/c", "property": "Seebeck coefficient against doping and temperature", "of": {"carriers": "electrons"}, "method": {"name": "Boltzmann equation at a constant relaxation time, on r²SCAN's bands with spin–orbit coupling", "program": "The DFT code and BoltzTraP2 26.3.1", "known_error": "In our only tests with gaps over 1 eV in r²SCAN, on three oxides and TiCoSb, whose gaps reach 2.2 eV, it fell short of all 14 measured coefficients, typically by a third."}, "notes": ["BoltzTraP2 interpolated the bands from 145 k-points that symmetry leaves distinct, and misses further points near the edges by about 3 meV.", "Each mass is that of one parabolic band with as many electrons and the same conductivity or Seebeck coefficient.", "The values without an axis are for grains of all orientations side by side. In so low a symmetry the axes are the conductivity's principal ones, which are found anew at each doping and temperature.", "While one sign of carrier conducts, the coefficient depends on how the relaxation time changes with energy, and not on its length. The second set of values has scattering in proportion to the density of states, which in doped crystals missed measurements by more, nearly always falling short, and sometimes had the wrong sign.", "The highest power factor is sought among the dopings of 10¹⁷ to 10²¹ per cm³ that give the coefficient the carriers' own sign, and leave the Fermi level within 0.5 eV of the gap.", "Doping only moves the Fermi level in the static crystal's bands, which is crude at 10²¹ per cm³. Phonon drag and polarons are left out, and whether the crystal can be so doped or so heated isn't calculated.", "The remaining notes are on the crystal's structure and ground state.", "The gap in r²SCAN is typically 20 to 30% too narrow, by our tests."], "values": {"net_doping_per_cm3": [1e+18, 1e+19, 1e+20, 1e+21], "seebeck_coefficient_microvolt_per_K": {"300 K": [-536, -340, -158, -42], "600 K": [-637, -439, -248, -97], "900 K": [-709, -511, -316, -143]}, "seebeck_coefficient_with_scattering_by_density_of_states_microvolt_per_K": {"300 K": [-477, -282, -107, 19], "600 K": [-569, -371, -180, -13], "900 K": [-635, -436, -240, -58]}, "seebeck_coefficient_by_axis_microvolt_per_K": {"best conducting": {"300 K": [-541, -345, -164, -53], "600 K": [-646, -449, -257, -107], "900 K": [-718, -519, -324, -150]}, "second": {"300 K": [-532, -336, -154, -34], "600 K": [-629, -431, -239, -87], "900 K": [-700, -502, -306, -134]}, "third": {"300 K": [-532, -336, -154, -27], "600 K": [-630, -432, -240, -87], "900 K": [-703, -505, -310, -139]}}, "conductivity_over_relaxation_time_1e18_per_ohm_m_s": {"300 K": [0.019, 0.19, 1.8, 11], "600 K": [0.015, 0.15, 1.4, 8.9], "900 K": [0.0092, 0.092, 0.88, 6.4]}, "conductivity_over_relaxation_time_by_axis_1e18_per_ohm_m_s": {"best conducting": {"300 K": [0.025, 0.24, 2.4, 17], "600 K": [0.02, 0.2, 1.9, 13], "900 K": [0.013, 0.13, 1.3, 9.6]}, "second": {"300 K": [0.021, 0.21, 2.0, 11], "600 K": [0.015, 0.15, 1.4, 8.6], "900 K": [0.0094, 0.093, 0.89, 6.2]}, "third": {"300 K": [0.012, 0.12, 1.1, 5.9], "600 K": [0.0087, 0.086, 0.81, 4.8], "900 K": [0.0053, 0.053, 0.51, 3.5]}}, "fermi_level_above_the_conduction_band_bottom_eV": {"300 K": [-0.1, -0.04, 0.04, 0.2], "600 K": [-0.26, -0.14, -0.01, 0.15], "900 K": [-0.47, -0.29, -0.1, 0.1]}, "conductivity_mass_in_electron_masses": {"300 K": [1.5, 1.5, 1.5, 2.5], "600 K": [1.9, 1.9, 2.0, 3.2], "900 K": [3.1, 3.1, 3.2, 4.4]}, "seebeck_mass_in_electron_masses": {"300 K": [1.4, 1.4, 1.4, 1.4], "600 K": [1.5, 1.5, 1.5, 1.7], "900 K": [1.8, 1.8, 1.8, 1.9]}, "highest_power_factor_over_relaxation_time_1e10_W_per_m_K2_s": {"300 K": 4.6, "600 K": 10, "900 K": 14}, "doping_at_that_power_factor_per_cm3": {"300 K": 1e+20, "600 K": 3e+20, "900 K": 6e+20}, "seebeck_coefficient_at_that_power_factor_microvolt_per_K": {"300 K": -140, "600 K": -160, "900 K": -176}, "gap_of_these_bands_eV": 5.04}, "structure": {"cell": {"a": 5.408, "b": 5.687, "c": 9.517, "beta": 123.51}, "sites": [["Y", "4e", 0.2239, 0.0629, 0.7464], ["Mg", "2a", 0, 0, 0], ["Zr", "2d", 0.5, 0, 0.5], ["O", "4e", 0.1273, 0.1948, 0.4361], ["O", "4e", 0.2343, 0.6977, 0.4281], ["O", "4e", 0.3825, 0.0566, 0.252]], "relaxed_in": "r²SCAN", "starting_structure": "a guess, made by putting other elements into a known structure and scaling its cell"}, "ground_state": {"method": "r²SCAN", "program": "dft", "energy_above_hull_meV_per_atom": 51, "magnetic_order": "none"}, "notes_on_the_results": {"notes": ["The bands have a gap of 5.04 eV, against a gap of 5.05 eV without spin–orbit coupling.", "Within 0.3 eV of their bottom, the conduction bands have minima at the zone-boundary point k = (0.5, 0, 0) (one valley), at the zone-boundary point k = (0.5, 0, 0) (one valley, 0.26 eV higher) and at the zone-boundary point k = (0, 0.5, 0.5) (one valley, shared by 2 bands, 0.27 eV higher). Here k is in the reciprocal axes of the conventional cell. Valleys with a barrier of under 15 meV between them count as one."]}, "run_times": {"this_property": ["r²SCAN+SOC single point with band energies, 3 runs (20 atoms, 36 k-points): from 11 s (bands at 5 k-points) to 62 s (bands at 127 k-points) on 16 vCPUs, summing to 89 s.", "BoltzTraP2, band interpolation and Boltzmann transport (20 atoms, 22 bands, 145 irreducible k-points): 12 s on 4 vCPUs (AMD EPYC).", "BoltzTraP2, band interpolation and search for valleys (20 atoms, 22 bands, 145 irreducible k-points): 5 s on 4 vCPUs (AMD EPYC).", "Together these used 25 vCPU-minutes."]}}